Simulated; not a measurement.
{"series": "Binding of SO₄²⁻, to give La(III) with n × sulfate, at a net charge of +3 − 2n", "what_changes": "the number of ligands, n", "about": "These values are gathered from the members' own records, and the series may have further members that aren't given here. A pair of members is compared in the methods that have both. The methods disagree on it if two put it in opposite orders, each by more than any stated margin, and it's otherwise too close to tell if one is within that margin. Signs are counted likewise. A percentage is null where the mean size is within the margin. Agreement between methods doesn't show that they're right.", "quantities": [{"quantity": "log₁₀ K of binding, with 12 outer waters", "methods_and_checks": ["Single points in def2-TZVPD and SMD water, with any CCSD(T) in a local approximation (DLPNO) and near its basis limit, on B3LYP-D4's structures and vibrations of the lowest forms that a learned potential proposed, at 25 °C. Any CCSD(T) has ωB97M-V's outer waters. All methods share their arrangements, which scatter by about 6 kJ/mol a solute, so small differences between members may be chance. Against 553 binding constants that were measured, or follow from measured constants, ωB97M-V's values with 12 outer waters were 2.5 powers of ten off on average (50% of their mean size), with a mean error of +1.8. The other methods' average misses were: PBE0-D3(BJ) 3.3, r²SCAN-D4 2.9, CCSD(T) 2.5 (on 131). Between like-charged cases that differ only in the ion or the ligand, the 2741 changes were off by 67% of their measured mean size, and 92% of the 1754 of a power of ten or more had the right sign. Within one oxidation state, the 2708 changes were off by 67% of their measured mean size, and 92% of the 1736 of a power of ten or more had the right sign. The check of ωB97M-V, whose marks were 2 powers of ten, 50% and 85%, was missed."], "members": [{"member": "n = 1", "note": "[La(H₂O)₉]³⁺ + SO₄²⁻ ⇌ [La(SO₄)(H₂O)₈]⁺ + H₂O.", "ωB97M-V": 3.9, "PBE0-D3(BJ)": 5.7, "r²SCAN-D4": 4.9}, {"member": "n = 2", "note": "[La(SO₄)(H₂O)₈]⁺ + SO₄²⁻ ⇌ [La(SO₄)₂(H₂O)₇]⁻ + H₂O.", "ωB97M-V": 2.0, "PBE0-D3(BJ)": 3.5, "r²SCAN-D4": 2.5}], "agreement": {"margin": 0.5, "all methods": {"on_each_member's_sign": {"agree": 2, "disagree": 0}, "on_each_pair's_order": {"agree": 1, "disagree": 0}}, "PBE0-D3(BJ) against ωB97M-V": {"on_each_member's_sign": {"agree": 2, "disagree": 0}, "on_each_pair's_order": {"agree": 1, "disagree": 0}, "mean_difference": 1.65, "mean_absolute_difference_as_percent_of_the_mean_size": 55.9, "mean_absolute_difference_in_changes_between_members_as_percent_of_their_mean_size": 15.8}, "r²SCAN-D4 against ωB97M-V": {"on_each_member's_sign": {"agree": 2, "disagree": 0}, "on_each_pair's_order": {"agree": 1, "disagree": 0}, "mean_difference": 0.75, "mean_absolute_difference_as_percent_of_the_mean_size": 25.4, "mean_absolute_difference_in_changes_between_members_as_percent_of_their_mean_size": 26.3}}}, {"quantity": "log₁₀ K of binding, with no outer waters", "methods_and_checks": ["Single points in def2-TZVPD and SMD water, with any CCSD(T) in a local approximation (DLPNO) and near its basis limit, on B3LYP-D4's structures and vibrations of the lowest forms that a learned potential proposed, at 25 °C. Each species' form was chosen by ωB97M-V, allowing for outer waters, and so needn't be its lowest without them, or in another method. Against 553 binding constants that were measured, or follow from measured constants, ωB97M-V's values with no outer waters were 9.3 powers of ten off on average (185% of their mean size), with a mean error of +9.3. The other methods' average misses were: PBE0-D3(BJ) 10.0, r²SCAN-D4 10.1, LC-ωPBE-D3(BJ) 10.4, CCSD(T) 9.1 (on 188). Between like-charged cases that differ only in the ion or the ligand, the 2741 changes were off by 121% of their measured mean size, and 93% of the 1754 of a power of ten or more had the right sign. Within one oxidation state, the 2708 changes were off by 120% of their measured mean size, and 93% of the 1736 of a power of ten or more had the right sign. The check of ωB97M-V, whose marks were 2 powers of ten, 50% and 85%, was missed."], "members": [{"member": "n = 1", "note": "[La(H₂O)₉]³⁺ + SO₄²⁻ ⇌ [La(SO₄)(H₂O)₈]⁺ + H₂O.", "ωB97M-V": 7.6, "PBE0-D3(BJ)": 9.0, "r²SCAN-D4": 9.1, "LC-ωPBE-D3(BJ)": 7.8}, {"member": "n = 2", "note": "[La(SO₄)(H₂O)₈]⁺ + SO₄²⁻ ⇌ [La(SO₄)₂(H₂O)₇]⁻ + H₂O.", "ωB97M-V": 7.3, "PBE0-D3(BJ)": 7.5, "r²SCAN-D4": 8.4, "LC-ωPBE-D3(BJ)": 7.0}], "agreement": {"margin": 0.5, "all methods": {"on_each_member's_sign": {"agree": 2, "disagree": 0}, "on_each_pair's_order": {"agree": 0, "disagree": 0, "too_close_to_tell": 1}}, "PBE0-D3(BJ) against ωB97M-V": {"on_each_member's_sign": {"agree": 2, "disagree": 0}, "on_each_pair's_order": {"agree": 0, "disagree": 0, "too_close_to_tell": 1}, "mean_difference": 0.8, "mean_absolute_difference_as_percent_of_the_mean_size": 10.7, "mean_absolute_difference_in_changes_between_members_as_percent_of_their_mean_size": null}, "r²SCAN-D4 against ωB97M-V": {"on_each_member's_sign": {"agree": 2, "disagree": 0}, "on_each_pair's_order": {"agree": 0, "disagree": 0, "too_close_to_tell": 1}, "mean_difference": 1.3, "mean_absolute_difference_as_percent_of_the_mean_size": 17.4, "mean_absolute_difference_in_changes_between_members_as_percent_of_their_mean_size": null}, "LC-ωPBE-D3(BJ) against ωB97M-V": {"on_each_member's_sign": {"agree": 2, "disagree": 0}, "on_each_pair's_order": {"agree": 0, "disagree": 0, "too_close_to_tell": 1}, "mean_difference": -0.05, "mean_absolute_difference_as_percent_of_the_mean_size": 3.4, "mean_absolute_difference_in_changes_between_members_as_percent_of_their_mean_size": null}}}, {"quantity": "the product's shortest bond from the centre to that ligand, in Å", "methods_and_checks": ["B3LYP-D4 in C-PCM water, with no outer waters. Each species' form was chosen by ωB97M-V, allowing for outer waters, and so needn't be its lowest without them, or in another method."], "members": [{"member": "n = 1", "note": "In [La(SO₄)(H₂O)₈]⁺.", "B3LYP-D4": 2.635}, {"member": "n = 2", "note": "In [La(SO₄)₂(H₂O)₇]⁻.", "B3LYP-D4": 2.528}]}]}